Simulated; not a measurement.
{"formula": "TlTaSBr4", "space_group": "C2", "property": "electric field gradients and quadrupole couplings", "method": {"name": "r²SCAN+rVV10", "program": "dft", "known_error": "In our tests on 74 crystals, 83 quadrupole couplings of various elements lay typically 10% from the measured ones, and within 25% four times in five, though small ones can be far off."}, "notes": ["The gradients are for atoms at rest. Vzz is the tensor's principal value of largest size. A coupling is the size of eQVzz/h, for the isotope's tabulated quadrupole moment Q (Stone, IAEA, INDC(NDS)-0833, 2021). A site's number counts its element's sites in the structure's order.", "Spin–orbit coupling is left out, which can move the gradients at and beside Tl and Ta. In our tests it moved some heavy elements' by next to nothing, and Bi's in Bi₂Se₃ by over half.", "We haven't compared a gradient at Tl with measurement, so the known error doesn't cover it.", "The remaining notes are on the crystal's structure and ground state.", "The gap of a halide in r²SCAN+rVV10 is typically 25 to 35% too narrow, by our tests."], "caution": "The crystal's structure or ground state is in some doubt; see the notes after the results.", "values": {"sites": {"Tl": {"Vzz_1e21_V_per_m2": 3.62, "asymmetry": 0.45}, "Ta": {"Vzz_1e21_V_per_m2": 1.94, "asymmetry": 0.01, "isotope": "181Ta", "quadrupole_coupling_size_MHz": 149, "highest_NQR_line_MHz": 31.9}, "S": {"Vzz_1e21_V_per_m2": -2.1, "asymmetry": 0.66, "isotope": "33S", "quadrupole_coupling_size_MHz": 3.53, "highest_NQR_line_MHz": 1.89}, "Br1": {"Vzz_1e21_V_per_m2": 20.1, "asymmetry": 0.08, "Vzz_axis": "towards a neighbouring Ta", "isotope": "79Br", "quadrupole_coupling_size_MHz": 150, "highest_NQR_line_MHz": 75.1}, "Br2": {"Vzz_1e21_V_per_m2": 21.3, "asymmetry": 0.1, "Vzz_axis": "towards a neighbouring Ta", "isotope": "79Br", "quadrupole_coupling_size_MHz": 159, "highest_NQR_line_MHz": 79.4}}}, "structure": {"cell": {"a": 12.101, "b": 4.971, "c": 7.24, "beta": 109.22}, "sites": [["Tl", "2a", 0, 0, 0], ["Ta", "2b", 0, 0.5608, 0.5], ["S", "2b", 0, -0.0022, 0.5], ["Br", "4c", 0.1477, 0.4814, 0.3267], ["Br", "4c", 0.1596, 0.4782, 0.8247]], "relaxed_in": "r²SCAN+rVV10", "starting_structure": "a calculated one, made by putting other elements into a structure from the Materials Project or the Crystallography Open Database and relaxing it with the learned potential PET-OMat"}, "ground_state": {"method": "r²SCAN+rVV10", "program": "dft", "energy_above_hull_meV_per_atom": 24, "magnetic_order": "none"}, "notes_on_the_results": {"notes": ["By Löwdin's projections, Br1's p orbital along the axis of Vzz holds 1.65 electrons, and the two across it 1.82 each on average; Br2's p orbital along the axis of Vzz holds 1.64 electrons, and the two across it 1.83 each on average. These counts move charge from anions to cations, so they compare only between sites with like neighbours, and to about 0.03 electron. In our tests an imbalance of under 0.2 electron followed the gradient poorly.", "The remaining notes are on the crystal's structure and ground state.", "The crystal's strongest bonds, judged by their lengths, formed layers before its relaxation, and now form a three-dimensional network."]}, "run_times": {"this_property": ["r²SCAN+rVV10 single point with electric field gradients (7 atoms, 200 k-points): 32 s on 4 vCPUs (Intel Xeon).", "r²SCAN+rVV10 single point (7 atoms, 200 k-points): 39 s on 4 vCPUs (Intel Xeon).", "Together these used 4.7 vCPU-minutes."]}}